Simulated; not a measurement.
{"formula": "C4H10N4O6", "space_group": "P2_1/c", "property": "spin–orbit splittings at the band edges", "method": {"name": "r²SCAN with spin–orbit coupling", "program": "dft", "known_error": "In our tests on 11 semiconductors with no atom heavier than tellurium, r²SCAN's split-off energies were typically 5% under the measured ones (in Carrier and Wei, arXiv:cond-mat/0403409), while its gaps are usually too narrow, and its spin splittings have had only one test against measurement (Sakano et al., arXiv:1205.3005)."}, "notes": ["The bands, and so the gap, were made self-consistent with spin–orbit coupling, with no atom moved.", "The crystal has an inversion, which with time reversal keeps every level twofold, so no band's spins are split.", "Coordinates of k are in the reciprocal axes of the conventional cell.", "The remaining notes are on the crystal's structure and ground state.", "In a crystal of molecules, the gap in r²SCAN+rVV10 was typically 35 to 45% narrower than by G₀W₀ in our tests."], "structure": {"cell": {"a": 4.958, "b": 12.353, "c": 6.581, "beta": 94.47}, "sites": [["C", "4e", 0.1265, 0.0279, 0.0505], ["C", "4e", 0.2245, 0.6309, 0.1265], ["H", "4e", 0.0615, 0.2286, 0.5153], ["H", "4e", 0.1113, 0.0879, 0.5504], ["H", "4e", 0.3197, 0.7085, 0.6711], ["H", "4e", 0.4571, 0.4986, 0.7268], ["H", "4e", 0.4596, 0.197, 0.2057], ["O", "4e", 0.1646, 0.1249, 0.031], ["O", "4e", 0.2862, 0.5384, 0.655], ["O", "4e", 0.2921, 0.5337, 0.1692], ["N", "4e", -0.0051, 0.6512, 0.0142], ["N", "4e", 0.3806, 0.714, 0.1941]], "relaxed_in": "r²SCAN+rVV10", "starting_structure": "a measured one from the Crystallography Open Database"}, "values": {"r²SCAN_gap_without_the_coupling_eV": 3.74, "r²SCAN_gap_with_the_coupling_eV": 3.74, "valence_top_at": "zone-boundary point k = (0.5, 0, 0)", "conduction_bottom_at": "zone-boundary point k = (0.5, 0, 0)", "valence_spin_splitting_meV": 0, "valence_spin_splitting_coefficient_α_eV_Å": 0, "conduction_spin_splitting_meV": 0, "conduction_spin_splitting_coefficient_α_eV_Å": 0}, "ground_state": {"method": "r²SCAN+rVV10", "program": "dft", "energy_above_hull_meV_per_atom": 50, "magnetic_order": "none"}, "notes_on_the_results": {"notes": ["Without the coupling, neither edge is a threefold level that lies clear of the other bands, so no split-off energy is given.", "The remaining notes are on the crystal's structure and ground state.", "Its volume ends 6% smaller than in the measured structure from which it began. The calculation leaves out thermal and zero-point expansion."]}, "run_times": {"this_property": ["r²SCAN single point (48 atoms, 24 k-points): 8 s on 4 vCPUs (AMD EPYC).", "r²SCAN single point (48 atoms, 96 k-points): 14 s on 16 vCPUs (AMD EPYC).", "r²SCAN single point with band energies, 3 runs (48 atoms, 24 k-points): from 6 s (bands at 8 k-points) to 14 s (bands at 84 k-points) on 16 vCPUs (AMD EPYC), summing to 29 s.", "r²SCAN+SOC single point with band energies (48 atoms, 24 k-points, with a search for the band edges over many further k-points): 28 s on 16 vCPUs (AMD EPYC).", "Together these used 19 vCPU-minutes."]}}